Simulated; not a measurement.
{"formula": "FrCr5Se8", "space_group": "C2/m", "property": "refractive index and optical absorption", "method": {"name": "r²SCAN by independent particles, moved to HSE06's gap, without excitons, local fields, phonons or spin–orbit coupling", "program": "dft", "known_error": "We have no test on magnets, and in our tests on 54 other crystals with direct gaps over 1.2 eV, it missed the refractive index measured below the gap by 3% on average."}, "notes": ["In a magnet one shift for all transitions is crude, and those within an ion's own shell, which colour many such crystals, are missing.", "Spin–orbit coupling, which is left out, narrows the band gap by an estimated 0.09 eV, and may move the onsets by as much.", "HSE06 can open a false gap in a magnetic chalcogenide, pnictide or intermetallic compound of V, Cr, Fe, Co or Ni that is really a metal, or make a real gap far too wide: in one of our tests three times the measured one.", "The onsets share the error of HSE06's gap. In our tests on 44 magnetic insulators of 3d metals, HSE06 missed the measured gap, mostly an edge of absorption, by 0.7 eV on average, and was usually too wide.", "The remaining notes are on the crystal's structure and ground state.", "Nearly all the compounds of Fr from which the hull is built are copies of like elements' compounds, so a missing competing phase is likelier than usual.", "r²SCAN can choose the wrong magnetic order, or give one to a crystal that really has none."], "caution": "The crystal's structure or ground state is in some doubt; see the notes after the results.", "values": {"refractive_index_at_long_wavelengths": 3.3, "electronic_permittivity": 10.9, "refractive_index_at_589_nm": 3.25, "refractive_index_at_589_nm_by_polarisation": {"at 8° from c": 2.93, "along b": 3.3, "nearly perpendicular to the bc plane": 3.51}, "birefringence_at_long_wavelengths": 0.19, "birefringence_at_589_nm": 0.579, "abbe_number": null, "onset_of_direct_absorption_at_1_per_μm_eV": 1.23, "onset_above_band_gap_eV": 0.34, "onset_of_direct_absorption_at_10_per_μm_eV": 1.39, "direct_absorption_at_589_nm_per_μm": 29, "efficiency_of_an_ideal_solar_cell_0.5_μm_thick_by_direct_absorption_percent": 21.3}, "structure": {"cell": {"a": 19.078, "b": 3.703, "c": 9.276, "beta": 104.78}, "sites": [["Fr", "2a", 0, 0, 0], ["Cr", "2d", 0, 0.5, 0.5], ["Cr", "4i", 0.16, 0, 0.4827], ["Cr", "4i", 0.2051, 0, 0.8341], ["Se", "4i", 0.0758, 0, 0.6512], ["Se", "4i", 0.2606, 0, 0.3419], ["Se", "4i", 0.3273, 0, 0.013], ["Se", "4i", 0.4114, 0, 0.6627]], "relaxed_in": "r²SCAN", "starting_structure": "a guess, made by putting other elements into another crystal's structure, with its cell estimated from like compounds, by learned potentials and a fit to DFT's volumes"}, "ground_state": {"method": "r²SCAN", "program": "dft", "energy_above_hull_meV_per_atom": 0, "magnetic_order": "ferromagnetic", "kind_of_order_is_decided_in_this_method": false}, "notes_on_the_results": {"notes": ["Every transition is moved up by 0.34 eV, which makes the least direct gap 1.20 eV, as in HSE06. The band gap in HSE06 is 0.89 eV, and without phonons nothing is absorbed between the two.", "The transition across r²SCAN's least direct gap, at Γ, is weak: its Kane energy 2|p|²/m is 0.46 eV, as a mean over polarisations. The first transition at that point whose mean Kane energy is 1 eV or more lies 0.82 eV higher.", "Some polarisation reaches 1 per μm at 1.20 eV, and at 1.30 eV all of them do, a spread of 0.10 eV. The first polarisation lies at 12° from c and the last at 28° from a, 89° apart.", "Up to 8 eV, the mean ε₂, smoothed by 0.1 eV, has peaks of 9.4 at 1.9 eV and 9.0 at 2.9 eV.", "Light of 589 nm lies above the direct gap, so the index there is the real part of a complex one, which we haven't tested and which can change fast with the wavelength. The mean index doesn't rise from 656 nm to 486, where it is 3.61 and 3.11, so it has no Abbe number.", "Sunlight (AM1.5G) offers 52.1 mA/cm² above the band gap of 0.89 eV, of which a film 500 nm thick on a mirror, with no reflection at its front, absorbs 38.9 by direct transitions. With only the radiative loss of a perfect absorber with that gap, a film's efficiency would be 21.3%. With so indirect a gap a real film also absorbs with a phonon's help, as silicon does, and could be far more efficient.", "The remaining notes are on the crystal's structure and ground state.", "The magnetic order is undecided, since the lowest states are too close to rank with confidence.", "The gap depends on the order: in r²SCAN and on the same k-points, another state, with opposed spins and no net moment, has a gap that is 0.45 eV wider.", "Without a U, the gap in r²SCAN of a compound with moments on an open d shell can be several times too narrow."]}, "run_times": {"this_property": ["HSE06 single point with band energies, 2 runs (14 atoms, 15 k-points, bands at 9 k-points, spin-polarised): 43 to 75 s each on 32 vCPUs (Intel Xeon).", "PBEsol+U single point, 6 runs (14 atoms, 10 k-points, spin-polarised): 25 to 54 s each on 4 vCPUs (Intel Xeon), summing to 4.2 min.", "PBEsol+U search for the lowest filling of the orbitals (14 atoms, 10 k-points, spin-polarised, light settings): 3.9 min on 4 vCPUs (Intel Xeon).", "r²SCAN single point with independent-particle optics, 2 runs (14 atoms, 150 k-points, spin-polarised): 2.8 min (1 k-point for the optics, 46 empty bands) and 26 min (85 empty bands, k·p interpolation between the k-points) on 16 vCPUs (Intel Xeon).", "Together these used 9.4 vCPU-hours."]}}